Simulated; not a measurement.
{"formula": "Mg14CoFeO16", "space_group": "P4/mmm", "property": "magnetic ground state among collinear orders", "method": {"name": "r²SCAN+U (U = 2.3 eV on Co and 2.5 eV on Fe)", "program": "dft", "known_error": "On oxides and halides with a U in our tests, it told rightly whether a magnet has a net moment or is an antiferromagnet in 158 of 184, missed measured ordered moments by 0.3 μB on average, and gave an order to 10 of 11 that really have none. Its competing phases and elements may have used any of our builds. Put on one zero, their energies agreed within 0.13 meV per atom in nine of ten, but about one magnetic run in fifty ended in another state."}, "notes": ["The moments are spins alone, and a site's is that within a sphere whose radius is about 0.4 of its atom's shortest bond.", "A label such as O5 counts that element's sites, in the structure's order.", "In our tests on oxides, the gap in r²SCAN with a U missed measured ones by 0.5 eV on average, and was about as often too wide as too narrow."], "caution": "Some of these results are doubtful; see the notes after them.", "values": {"magnetic_order": "antiferromagnetic", "kind_of_order_is_decided_in_this_method": true, "net_moment_μB_per_formula_unit": 0.0, "site_moments_μB": {"Co": [2.59, -2.59], "Fe": [3.43, -3.43], "O5": [0.04, -0.04], "O6": [0.03, -0.03]}, "list_of_orders": [{"order": "the ground state's order (spins opposed in all of the Co–Co pairs at 4.21 Å, all of the Fe–Fe pairs at 4.21 Å and all of the Co–Fe pairs at 5.98 Å)", "energy_meV_per_magnetic_atom": -35}, {"order": "spins opposed in all of the Co–Co pairs at 4.21 Å, all of the Fe–Fe pairs at 4.21 Å and half of the Co–Fe pairs at 5.98 Å", "energy_meV_per_magnetic_atom": -35}, {"order": "spins opposed in all of the Co–Co pairs at 4.21 Å, all of the Fe–Fe pairs at 4.21 Å and none of the Co–Fe pairs at 5.98 Å", "energy_meV_per_magnetic_atom": -35}, {"order": "Co opposed to Fe (spins opposed in none of the Co–Co pairs at 4.21 Å, none of the Fe–Fe pairs at 4.21 Å and all of the Co–Fe pairs at 5.98 Å)", "energy_meV_per_magnetic_atom": -1.0}, {"order": "parallel spins", "energy_meV_per_magnetic_atom": 0}]}, "structure": {"cell": {"a": 8.451, "c": 4.203}, "sites": [["Mg", "2e", 0, 0.5, 0.5], ["Mg", "4k", 0.25, 0.25, 0.5], ["Mg", "4l", 0.2495, 0, 0], ["Mg", "4n", 0.2473, 0.5, 0], ["Co", "1b", 0, 0, 0.5], ["Fe", "1d", 0.5, 0.5, 0.5], ["O", "1a", 0, 0, 0], ["O", "1c", 0.5, 0.5, 0], ["O", "2f", 0, 0.5, 0], ["O", "4j", 0.2502, 0.2502, 0], ["O", "4m", 0.2523, 0, 0.5], ["O", "4o", 0.2441, 0.5, 0.5]], "relaxed_in": "r²SCAN+U (U = 2.3 eV on Co and 2.5 eV on Fe)", "starting_structure": "a calculated one from the Materials Project"}, "ground_state": {"method": "r²SCAN+U", "program": "dft", "energy_above_hull_meV_per_atom": 11}, "notes_on_the_results": {"notes": ["By their coarse meshes of k-points, the list's energies can be several meV off.", "The lowest calculated mixture of competing phases rests on the fitted energy of Co, with which that metal's compounds are usually off by 0.1 eV for each of its atoms, and seldom by over 0.3. Alloys and other metal-rich compounds of Co are left out in r²SCAN+U, and one of them might lower the mixture.", "Spins are opposed in all of the Co–Co pairs at 4.20 Å and in all of the Fe–Fe pairs at 4.20 Å. The pairs that O bridges at over 140° are Co–O–Co at 4.20 Å (180°), all opposed; and Fe–O–Fe at 4.20 Å (180°), all opposed.", "This is the lowest state found from nine collinear starts. The list's distances and energies, per Co or Fe atom, are from rougher runs with fewer k-points, on the structure relaxed from parallel spins. With the two compared states relaxed and with the full k-points, this state lies 36 meV per Co or Fe atom below parallel spins. The list leaves out further states, from −18.1 up.", "The electrons with a U may settle in several states, and this is the lowest that a search found in this cell. The orbitals with a U have less symmetry than the starting structure, and the atoms were free to follow. A run that starts from free atoms' orbitals, with high parallel spins, ends instead in another insulating state. That lies 4 meV per atom above the lowest state that a search of the orbitals finds, with both on a starting guess that a learned potential had relaxed and DFT hadn't."]}}